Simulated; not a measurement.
{"formula": "CaCoIrGe2", "space_group": "I-4m2", "property": "plasma frequency and Fermi velocity", "method": {"name": "r²SCAN", "program": "The DFT code and BoltzTraP2 26.3.1", "known_error": "In our tests on 28 metals, its plasma frequencies missed the measured ones by 13% in the median and were mostly too high, most of all in the magnets Fe and FeSn, at 1.7 and 2.6 times the measured."}, "notes": ["BoltzTraP2 interpolated the bands from 2480 irreducible k-points. The sums over the Fermi surface are at 300 K, without spin–orbit coupling, averaged over magnetic domains. The plasma frequency is Drude's, unscreened. All electrons are taken to have one mean free path λ, which isn't calculated. Correlations that make electrons heavier are left out.", "These are the figures of the magnetic order that is given, and can change much with that order.", "The remaining notes are on the crystal's structure and ground state.", "r²SCAN puts the magnetic metals Cr, Fe and Co too low in energy beside many of their compounds, so one that has been made can seem unstable, most of all where that element is among its competing phases."], "caution": "The crystal's structure or ground state is in some doubt; see the notes after the results.", "values": {"plasma_frequency_eV": 3.72, "rms_fermi_velocity_1e5_m_per_s": 5.44, "resistivity_times_mean_free_path_1e-16_ohm_m2": 19.9, "lowest_plasma_frequency_eV": 3.31, "highest_plasma_frequency_eV": 4.44, "resistivity_times_mean_free_path_along_best_axis_1e-16_ohm_m2": 15.1, "resistivity_times_mean_free_path_along_worst_axis_1e-16_ohm_m2": 23.5}, "structure": {"cell": {"a": 4.051, "c": 10.396}, "sites": [["Ca", "2a", 0, 0, 0], ["Co", "2c", 0, 0.5, 0.25], ["Ir", "2d", 0, 0.5, 0.75], ["Ge", "4e", 0, 0, 0.373]], "relaxed_in": "r²SCAN", "starting_structure": "a calculated one from the Open Quantum Materials Database"}, "ground_state": {"method": "r²SCAN", "program": "dft", "energy_above_hull_meV_per_atom": 7, "magnetic_order": "antiferromagnetic", "kind_of_order_is_decided_in_this_method": false}, "notes_on_the_results": {"notes": ["The plasma frequency is 3.31 eV in the ab plane and 4.44 along c, with a root mean square of 3.72. On their own k-mesh, these sums have 0.31 states per eV and atom at the Fermi level.", "The resistivity times λ is 23.5 × 10⁻¹⁶ Ω m² in the ab plane and 15.1 along c, with a harmonic mean of 19.9.", "The remaining notes are on the crystal's structure and ground state.", "The magnetic order is undecided, since the lowest states are too close to rank with confidence. Only some starts reach its moments, and DFT often gives such a metal moments that the real one lacks, so this one's may not be real."]}, "run_times": {"this_property": ["r²SCAN single point with band energies, 11 runs (10 atoms, 576 k-points, spin-polarised): from 60 s (bands at 134 k-points) to 1.8 min (bands at 426 k-points) on 16 vCPUs (AMD EPYC), summing to 15 min.", "BoltzTraP2, band interpolation and Boltzmann transport, 4 runs (10 atoms, 12 bands): from 5 s (134 irreducible k-points) to 44 s (2,480 irreducible k-points) on 4 vCPUs (AMD EPYC), summing to 68 s.", "Together these used 4.2 vCPU-hours."]}}